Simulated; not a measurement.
{"formula": "TmH3", "space_group": "P-3c1", "property": "optical response and colour of a metal", "method": {"name": "r²SCAN", "program": "our DFT code", "known_error": "In our tests on 21 metals, its reflectance near 633 nm missed the measured one by 4 percentage points in the median, but by 19 to 28 in copper, TiN and AuAl₂, and in an earlier test by 38 in VN."}, "notes": ["The spectrum is that of independent particles, without local fields or spin–orbit coupling. The free electrons' damping isn't calculated, but taken as 0.1 eV. The transitions between bands are smeared by 0.1 eV, and their lifetimes, which would smooth peaks and dips, are left out.", "A reflectance is a flat surface's at normal incidence, and the colour is that of its mirror reflection in daylight. They and ε are means over polarisations. The film is free-standing and has that mean ε, and the sunlight is AM1.5G. The sphere is far smaller than the wavelength, and a value for a range is a mean over photon energy.", "The 4f electrons of Tm are held in the core, so every transition from or to them is missing.", "The remaining notes are on the crystal's structure and ground state.", "Tm is calculated as trivalent, with its 4f electrons held in the core, so their moment and levels are left out. Its PAW file is pslibrary's, regenerated with an added f projector that was set by agreement with VASP.", "Tm's empty 4f level may really lie below the conduction band, and narrow the gap."], "caution": "Some of these results are doubtful; see the notes after them.", "structure": {"cell": {"a": 6.173, "c": 6.453}, "sites": [["Tm", "6f", 0.3376, 0, 0.25], ["H", "2a", 0, 0, 0.25], ["H", "4d", "1/3", "2/3", 0.1878], ["H", "12g", 0.0326, 0.3532, 0.9097]], "relaxed_in": "r²SCAN", "starting_structure": "a calculated one from the Materials Project"}, "values": {"unscreened_plasma_energy_of_free_electrons_eV": null, "polarisation_of_plasmon_and_onset": "none, as they are those of the mean ε", "lowest_plasmon_eV": null, "interband_onset_eV": 2.12, "reflectance_percent": {"450 nm": 28, "550 nm": 26, "633 nm": 24, "650 nm": 24}, "permittivity_at_633_nm": {"ε1": 8.7, "ε2": 0.16}, "interband_ε2": {"0.5 eV": 0.0, "0.75 eV": 0.0, "1 eV": 0.0, "1.25 eV": 0.0, "1.5 eV": 0.01, "2 eV": 0.33, "3 eV": 6.8, "5 eV": 6.6}, "colour_CIELAB": {"L*": 58, "a*": 0, "b*": -4, "C*": 4}, "sunlight_absorbed_by_an_opaque_piece_percent": 77, "daylight_through_a_10_nm_film_percent": 75, "width_of_hyperbolic_range_eV": 0.0, "absorption_of_a_small_sphere_in_water_um2_per_um3": {"400 to 700 nm": 3.2, "700 to 1350 nm": 0.01}, "mean_interband_ε2_from_800_to_2500_nm": 0.0}, "ground_state": {"method": "r²SCAN", "program": "our DFT code", "energy_above_hull_meV_per_atom": 0, "magnetic_order_without_4f_moments": "none"}, "notes_on_the_results": {"notes": ["In this method it is a semimetal, whose few free carriers depend on how the Fermi level is smeared. Their plasma energy comes out about 0.4 eV, which is too rough to count as a value, and the plasmon gets none either.", "Up to 8 eV, the mean ε₂ of the transitions between bands has local peaks of 7.8 at 3.1 eV and 7.2 at 4.5 eV. It first reaches 1 at 2.12 eV.", "At 633 nm, depending on the polarisation, it reflects 23% across c and 26% along c, a contrast of 3 points.", "The absorption of a small sphere of it in water has no strong, clear peak between 0.5 and 5 eV, but rises to 38 μm² per μm³ by 5 eV. The sphere's plasmon needs ε₁ near −3.5 and a small ε₂.", "The remaining notes are on the crystal's structure and ground state.", "The ground state's bands, in r²SCAN, touch or overlap only slightly, and that functional can close a real gap."]}, "run_times": {"this_property": ["Our DFT code, r²SCAN single point with independent-particle optics (24 atoms, 180 k-points, 105 empty bands): 30 min on 4 vCPUs (AMD EPYC)."]}}